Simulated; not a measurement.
{"formula": "BaAl2Si2O8", "space_group": "P-3", "property": "surface energy and band edges", "of": {"face": "(1 0 -1 0)", "termination": "half a plane of BaO2, with AlSiO at 1.49 Å beneath it as cut"}, "method": {"name": "r²SCAN on a slab, with HSE06 for the band edges that are marked so", "program": "dft", "known_error": "In our tests on ten faces, ionisation energies were on average 0.4 eV off in HSE06 and 0.8 in r²SCAN, and up to 1.1 and 1.7 too low (MgO), and seven faces' affinities 0.3 and 0.4 eV off on average, and up to 0.9 and 1.2; the surface energy is untested."}, "notes": ["The cut parts groups that share a corner in the crystal, and leaves the bridging O on only one of them. Such a face may bond again in a way that wasn't found, and lie much lower.", "The band edges are the crystal's own, and leave out the face's states in the gap.", "The cut leaves half of one plane on each side, and a face that ends in a whole plane can have very different values.", "The cut breaks 7.2 Ba–O (2.81 Å) and 4.8 Al–O (1.76 Å) bonds per nm², for the two new faces together.", "The slab is bare and stoichiometric. A learned potential (PET-OMat) chose its cut and starting positions, from which r²SCAN relaxed it, with its middle held. A reconstruction may have been missed.", "The remaining notes are on the crystal's structure and ground state.", "The gap in r²SCAN is typically 20 to 30% too narrow, by our tests."], "caution": "Some of these results are doubtful; see the notes after them.", "values": {"surface_energy_J_per_m2": 1.3, "ionisation_energy_eV": 7.88, "electron_affinity_eV": 2.3, "ionisation_energy_hse06_eV": 8.73, "electron_affinity_hse06_eV": 2.02, "gap_at_face_eV": 3.8, "filled_surface_states_above_valence_top_eV": 1.79, "tensile_surface_stress_averaged_over_directions_N_per_m": 1.4, "outer_atoms_move_out_from_slab_middle_A": {"O": {"least": -0.19, "greatest": -0.04}, "Ba": 0.02}}, "structure": {"cell": {"a": 5.297, "c": 7.826}, "sites": [["Ba", "1a", 0, 0, 0], ["Al", "2d", "1/3", "2/3", 0.2953], ["Si", "2d", "1/3", "2/3", 0.7157], ["O", "2d", "1/3", "2/3", 0.5129], ["O", "6g", 0.0112, 0.4381, 0.7923]], "relaxed_in": "r²SCAN", "starting_structure": "a calculated one from the Materials Project", "slab": {"atoms": 130, "thickness_A": 22.9, "surface_cell": {"a": 7.83, "b": 10.6, "gamma": 90.0}}}, "ground_state": {"method": "r²SCAN", "program": "dft", "energy_above_hull_meV_per_atom": 0, "magnetic_order": "none"}, "notes_on_the_results": {"notes": ["Relaxing moves Al atoms by up to 1.1 Å, so the values are of a face that has rearranged, and may no longer end as it was cut.", "Another cut of this face gives 1.5 J/m²."]}, "run_times": {"this_property": ["The learned potential PET-OMat, first guess at the structure, which DFT may not use (13 atoms): 6 s on 4 vCPUs (AMD EPYC).", "The learned potential PET-OMat, screening and relaxations of candidate slabs, 3 runs (at most 128 atoms): from 2.0 min (1 face) to 13 min (13 faces) on 16 vCPUs (AMD EPYC), summing to 20 min.", "r²SCAN relaxation in a fixed cell (52 atoms, 8 k-points, cell with vacuum, 7 steps): 4 s on one H100 GPU.", "r²SCAN relaxation in a fixed cell, 7 runs (cell with vacuum): from 34 s (65 atoms, 8 k-points, 7 steps) to 3.4 min (130 atoms, 8 k-points, 8 steps) on 16 vCPUs (AMD EPYC), summing to 9.1 min.", "r²SCAN single point, 13 runs: from 11 s (39 atoms, 6 k-points, cell with vacuum) to 87 s (130 atoms, 8 k-points, cell with vacuum) on 16 vCPUs, summing to 7.5 min.", "r²SCAN single point (26 atoms, 48 k-points): 3 s on one H100 GPU.", "r²SCAN single point, 2 runs: 13 s (13 atoms, 84 k-points) and 30 s (26 atoms, 48 k-points) on 4 vCPUs.", "r²SCAN single point with band energies, 4 runs (cell with vacuum): from 71 s (65 atoms, 12 k-points, bands at 22 k-points) to 3.5 min (130 atoms, 8 k-points, bands at 22 k-points) on 16 vCPUs (AMD EPYC), summing to 8.6 min.", "r²SCAN single point with band energies, 2 runs (13 atoms, bands at 1 k-point): 8 s (48 k-points) and 9 s (24 k-points) on 4 vCPUs (AMD EPYC).", "HSE06 single point (13 atoms, 24 k-points): 4 s on 16 vCPUs (AMD EPYC).", "HSE06 single point, 4 runs (cell with vacuum): from 9.9 min (39 atoms, 6 k-points) to 36 min (78 atoms, 4 k-points) on 16 vCPUs (AMD EPYC), summing to 72 min.", "Together these used 32 vCPU-hours and 7 s of an H100.", "These runs were for 4 cuts of its faces together."]}}